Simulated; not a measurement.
{"formula": "SiC", "crystal": "4H-SiC", "space_group": "P6_3mc", "property": "how much a point defect lowers the lattice thermal conductivity", "of": {"defect": "Br on C's site", "site": "2b (0.3333, 0.6667, 0.4381)", "charge": 3, "unpaired_electrons": 0, "guest's_distance_from_that_site_in_r²SCAN_Å": 0.02, "masses_amu": {"Br": 79.9, "C": 12.0}, "1e20_per_cm3_as_percent_of_the_atoms": 0.1}, "series": ["Defects on C's site in 4H-SiC, at a charge of +3, as scatterers of heat", "Br on C's site in 4H-SiC, at each charge, as a scatterer of heat", "Br on C's site in different crystals, at a charge of +3, as a scatterer of heat"], "method": {"programs": "VASP 6.6.1 for the forces, phono3py 4.13 for three-phonon scattering and the Boltzmann equation, FourPhonon 1.3 for four-phonon scattering, and our own scripts for the sum over the three lowest branches, isotope scattering (by Tamura's formula), relaxations, force constants and T-matrix", "steps": ["The defect's spin and starting structure were taken from a separate search of ours in VASP, among several structures.", "It was relaxed in r²SCAN in supercells of 72 and 256 sites, and from r²SCAN's structure in HSE06 and in PBEsol in 72, each at that method's own lattice constants, in a uniform background charge. Since one k-point can distort a defect in the small supercell, r²SCAN relaxed it there with 3 symmetric ones, and the force that one alone then leaves was taken out of the other two methods' relaxations. Its distances and stretching constants are given for the large supercell in r²SCAN, and for the small one in the other two.", "In each of those, force constants were calculated for the guest and its first neighbours, and for any far-moved or spin-bearing atoms and their neighbours, by moves of ±0.02 Å, with symmetry used for equivalent atoms. HSE06 and PBEsol take the change from the small supercell to the large one from r²SCAN. Further out, to about 8 Å, the change in the force constants comes from the defect's strain and the pure crystal's third-order constants.", "Each phonon's rate of scattering is the T-matrix's, which holds to all orders for one defect in an endless crystal (after Mingo and others, 2010). It's averaged over the defect's orientations, multiplied by the concentration, and added to the phonon's other rates. A rate that is given for a frequency is a weighted mean over the phonons within about 12% of it, each scaled to it as the fourth power (or within about 20% and as the square, for the pure crystal's). So near a sharp resonance it can be far from the rate at that very frequency. Mass and bonds interfere, so their separate parts don't add up to the whole. A resonance here is a frequency at which one scattering channel's phase shift rises through an odd multiple of π/2, where that channel scatters as strongly as it can. It may be sharp or very broad, and is counted only if the shift goes on by at least 0.1π before it falls back. The shifts are found with the crystal's spectrum smoothed over about 0.2% of its highest frequency, so a resonance that needs a sharper feature of that spectrum, such as a flat band's edge, isn't counted. In 200 tests on coarser grids of frequencies and wavevectors, 96% gave the same result within 3%. In the others the lowest resonance moved by up to 60%, or was found on only one grid.", "The pure crystal was relaxed in each method, at 0 K and with no thermal expansion. HSE06's was relaxed in r²SCAN with the hybrid's change in the forces and stress added, as found in a supercell of 72 atoms.", "Its harmonic force constants come from moving each atom by ±0.02 Å, in r²SCAN in a supercell of 256 atoms. HSE06's and PBEsol's are those, plus the method's own difference from r²SCAN in 72 atoms. Each supercell has one k-point, away from Γ, and a cutoff of 420 eV. The dipoles' long-range part has VASP's Born charges in PBEsol, and the electronic permittivity in r²SCAN from our DFT code. It's multiplied by 1.02 in HSE06 and 0.92 in PBEsol, as fitted to their distant force constants.", "Its third- and fourth-order constants were fitted to the forces in small, randomly shaken supercells, in r²SCAN and in PBEsol. HSE06 has no fit of its own. It takes r²SCAN's, with the third order multiplied by 1.03, the ratio of the two methods' cubic forces in one shaken supercell.", "The conductivity is the lattice's alone, with three-phonon, four-phonon and natural isotope scattering, and is a mean over directions unless one is named. Relaxation times were summed over a mesh of 3,703 wavevectors, except in the three lowest branches, which our own script summed over 6,000 distinct ones that crowd towards Γ. There the three- and four-phonon rates are interpolated, with the three-phonon ones near Γ calculated on meshes two and four times as fine. For longer waves than were calculated, both are taken to fall as the square of the frequency. What the full solution of the Boltzmann equation adds to the relaxation times' result was taken from a mesh of 1,125 wavevectors, and the tunnelling between branches was added."], "known_error": "This method missed our pass mark against measurements at 300 K. For 11 impurities that give few free carriers, r²SCAN's added thermal resistivity is typically off by a factor of 1.6, either way, where the mark was 1.5. The worst three are off by 2.5 to 3, and the conductivity itself typically by 22%. Of 21 pairs of their samples that differ clearly, 15 are in the right order. A twelfth impurity gave no result. It's much worse for dopants that give free carriers. For five in Si, 3C-SiC and GaN, the measured added resistivity is typically four times r²SCAN's, and can be far more, probably because the carriers' own scattering is left out. So these values aren't those of a crystal with that many free carriers. The change in the force constants is cut off beyond the nearest atoms, in every method alike. Against r²SCAN's own forces for a frozen sound wave, on ten dopants, that put the bonds' part of the scattering off by about 10% in the middle of the acoustic band, and by a typical factor of 1.5 (2.7 at worst) at the lowest frequencies tested, either way. Against published calculations of 12 defects, r²SCAN's added resistivity is within 40% for nine. For three shallow dopants it's about two to four times smaller than theirs, which we haven't explained."}, "results": {"r²SCAN": {"mean_conductivity_at_300_K_without_free_carriers_W_per_m_K": {"pure": 412, "1e17 per cm³": 409, "1e18 per cm³": 387, "1e19 per cm³": 301, "1e20 per cm³": 155, "1e21 per cm³": 53.9}, "defects_per_cm3_that_lower_it_by": {"a tenth": 1.9e+18, "half": 4.5e+19}, "with_1e20_defects_per_cm3": {"fall_at_300_K_percent": 62, "added_thermal_resistivity_at_300_K_m_K_per_kW": 4.0, "conductivity_at_300_K_with_part_of_the_scattering_W_per_m_K": {"the change of mass alone": 178, "the change of the bonds alone": 254}, "other_conductivities_W_per_m_K": {"across c, at 300 K": {"pure": 438, "with_defects": 159}, "along c, at 300 K": {"pure": 360, "with_defects": 147}, "at 200 K": {"pure": 898, "with_defects": 249}, "at 400 K": {"pure": 260, "with_defects": 116}, "at 600 K": {"pure": 150, "with_defects": 81.3}, "with boundaries that limit free paths to 20 nm, at 300 K": {"pure": 32.1, "with_defects": 23.8}, "with boundaries that limit free paths to 100 nm, at 300 K": {"pure": 93.8, "with_defects": 47.5}, "with boundaries that limit free paths to 1000 nm, at 300 K": {"pure": 233, "with_defects": 78.0}}, "below_which_half_of_the_heat_is_carried_by_relaxation_times_at_300_K": {"frequency_THz": {"pure": 5.1}, "free_path_nm": {"pure": 700}}, "mean_scattering_rates_of_phonons_at_300_K_per_ns": {"2 THz": {"by_the_defects": 0.69, "by_their_mass_alone": 0.49, "by_their_bonds_alone": 0.12, "in_the_pure_crystal": 1.9}, "3 THz": {"by_the_defects": 5.5, "by_their_mass_alone": 3.2, "by_their_bonds_alone": 0.64}, "4 THz": {"by_the_defects": 50, "by_their_mass_alone": 16, "by_their_bonds_alone": 2.2}, "6 THz": {"by_the_defects": 190, "by_their_mass_alone": 260, "by_their_bonds_alone": 22, "in_the_pure_crystal": 22}, "8 THz": {"by_the_defects": 110, "by_their_mass_alone": 110, "by_their_bonds_alone": 160, "in_the_pure_crystal": 30}, "12 THz": {"by_the_defects": 100, "by_their_mass_alone": 66, "by_their_bonds_alone": 93, "in_the_pure_crystal": 100}}}, "lowest_resonance": {"frequency_THz": 5.1}, "the_guest's_neighbours": [{"to": "3 Si", "stretching_constant_eV_per_Å2": 5.5}, {"to": "1 Si", "distance_Å": 2.35, "stretching_constant_eV_per_Å2": 5.1}], "C's_neighbours_in_the_pure_crystal": [{"to": "3 Si", "distance_Å": 1.88, "stretching_constant_eV_per_Å2": 10.3}, {"to": "1 Si", "distance_Å": 1.89, "stretching_constant_eV_per_Å2": 9.6}], "principal_stiffnesses_against_moving_that_atom_alone_eV_per_Å2": {"Br": [14.7, 14.9, 14.9], "C in the pure crystal": [25.0, 25.5, 25.5]}}, "HSE06": {"mean_conductivity_at_300_K_without_free_carriers_W_per_m_K": {"pure": 454, "1e17 per cm³": 450, "1e18 per cm³": 421, "1e19 per cm³": 320, "1e20 per cm³": 161, "1e21 per cm³": 55.5}, "defects_per_cm3_that_lower_it_by": {"a tenth": 1.6e+18, "half": 3.8e+19}, "with_1e20_defects_per_cm3": {"fall_at_300_K_percent": 64, "added_thermal_resistivity_at_300_K_m_K_per_kW": 4.0, "conductivity_at_300_K_with_part_of_the_scattering_W_per_m_K": {"the change of mass alone": 188, "the change of the bonds alone": 269}, "other_conductivities_W_per_m_K": {"across c, at 300 K": {"pure": 482, "with_defects": 165}, "along c, at 300 K": {"pure": 396, "with_defects": 154}, "at 200 K": {"pure": 973, "with_defects": 254}, "at 400 K": {"pure": 287, "with_defects": 122}, "at 600 K": {"pure": 165, "with_defects": 85.5}, "with boundaries that limit free paths to 20 nm, at 300 K": {"pure": 33.0, "with_defects": 24.3}, "with boundaries that limit free paths to 100 nm, at 300 K": {"pure": 98.2, "with_defects": 48.7}, "with boundaries that limit free paths to 1000 nm, at 300 K": {"pure": 251, "with_defects": 79.8}}, "below_which_half_of_the_heat_is_carried_by_relaxation_times_at_300_K": {"frequency_THz": {"pure": 5.1}, "free_path_nm": {"pure": 820}}, "mean_scattering_rates_of_phonons_at_300_K_per_ns": {"2 THz": {"by_the_defects": 0.7, "by_their_mass_alone": 0.49, "by_their_bonds_alone": 0.13, "in_the_pure_crystal": 1.8}, "3 THz": {"by_their_mass_alone": 3.2, "by_their_bonds_alone": 0.68, "in_the_pure_crystal": 6.0}, "4 THz": {"by_the_defects": 54, "by_their_mass_alone": 16, "by_their_bonds_alone": 2.4, "in_the_pure_crystal": 5.9}, "6 THz": {"by_the_defects": 180, "by_their_mass_alone": 250, "by_their_bonds_alone": 25, "in_the_pure_crystal": 20}, "8 THz": {"by_the_defects": 110, "by_their_mass_alone": 110, "by_their_bonds_alone": 170, "in_the_pure_crystal": 30}, "12 THz": {"by_the_defects": 100, "by_their_mass_alone": 64, "by_their_bonds_alone": 94, "in_the_pure_crystal": 91}}}, "lowest_resonance": {"frequency_THz": 5.1}, "the_guest's_neighbours": [{"to": "3 Si"}, {"to": "1 Si"}], "C's_neighbours_in_the_pure_crystal": [{"to": "3 Si", "distance_Å": 1.88, "stretching_constant_eV_per_Å2": 10.8}, {"to": "1 Si", "distance_Å": 1.89, "stretching_constant_eV_per_Å2": 10.1}], "principal_stiffnesses_against_moving_that_atom_alone_eV_per_Å2": {"Br": [14.9, 15.2, 15.2], "C in the pure crystal": [25.8, 26.3, 26.3]}}, "PBEsol": {"mean_conductivity_at_300_K_without_free_carriers_W_per_m_K": {"pure": 415, "1e17 per cm³": 410, "1e18 per cm³": 381, "1e19 per cm³": 289, "1e20 per cm³": 147, "1e21 per cm³": 51.4}, "defects_per_cm3_that_lower_it_by": {"a tenth": 1.4e+18, "half": 3.7e+19}, "with_1e20_defects_per_cm3": {"fall_at_300_K_percent": 65, "added_thermal_resistivity_at_300_K_m_K_per_kW": 4.4, "conductivity_at_300_K_with_part_of_the_scattering_W_per_m_K": {"the change of mass alone": 173, "the change of the bonds alone": 245}, "other_conductivities_W_per_m_K": {"across c, at 300 K": {"pure": 440, "with_defects": 150}, "along c, at 300 K": {"pure": 363, "with_defects": 140}, "at 200 K": {"pure": 888, "with_defects": 231}, "at 400 K": {"pure": 262, "with_defects": 111}, "at 600 K": {"pure": 151, "with_defects": 77.6}, "with boundaries that limit free paths to 20 nm, at 300 K": {"pure": 31.6, "with_defects": 23.4}, "with boundaries that limit free paths to 100 nm, at 300 K": {"pure": 92.0, "with_defects": 46.4}, "with boundaries that limit free paths to 1000 nm, at 300 K": {"pure": 230, "with_defects": 75.1}}, "below_which_half_of_the_heat_is_carried_by_relaxation_times_at_300_K": {"frequency_THz": {"pure": 4.9}, "free_path_nm": {"pure": 850}}, "mean_scattering_rates_of_phonons_at_300_K_per_ns": {"2 THz": {"by_the_defects": 0.86, "by_their_mass_alone": 0.57, "by_their_bonds_alone": 0.15, "in_the_pure_crystal": 2.2}, "3 THz": {"by_the_defects": 7.9, "by_their_mass_alone": 3.9, "by_their_bonds_alone": 0.82, "in_the_pure_crystal": 6.0}, "4 THz": {"by_the_defects": 110, "by_their_mass_alone": 20, "by_their_bonds_alone": 3.0, "in_the_pure_crystal": 5.8}, "6 THz": {"by_the_defects": 110, "by_their_mass_alone": 270, "by_their_bonds_alone": 46, "in_the_pure_crystal": 23}, "8 THz": {"by_the_defects": 120, "by_their_mass_alone": 84, "by_their_bonds_alone": 150, "in_the_pure_crystal": 35}, "12 THz": {"by_the_defects": 89, "by_their_mass_alone": 70, "by_their_bonds_alone": 86, "in_the_pure_crystal": 100}}}, "lowest_resonance": {"frequency_THz": 4.7}, "the_guest's_neighbours": [{"to": "3 Si"}, {"to": "1 Si"}], "C's_neighbours_in_the_pure_crystal": [{"to": "3 Si", "distance_Å": 1.88, "stretching_constant_eV_per_Å2": 10.4}, {"to": "1 Si", "distance_Å": 1.9, "stretching_constant_eV_per_Å2": 9.7}], "principal_stiffnesses_against_moving_that_atom_alone_eV_per_Å2": {"Br": [13.6, 13.8, 13.8], "C in the pure crystal": [23.9, 24.5, 24.5]}}}, "structure": {"host": {"cell_in_Å": {"r²SCAN": {"a": 3.076, "c": 10.071}, "HSE06": {"a": 3.069, "c": 10.048}, "PBEsol": {"a": 3.079, "c": 10.08}}, "sites_in_r²SCAN": [["Si", "2a", 0.0, 0.0, 0.0], ["Si", "2b", 0.3333, 0.6667, 0.25], ["C", "2a", 0.0, 0.0, 0.1874], ["C", "2b", 0.3333, 0.6667, 0.4381]], "starting_structure": "a calculated one from the Alexandria database"}, "the_guest's_place_in_r²SCAN_as_fractions_of_the_cell": [0.332, 0.666, 0.436], "nearby_atoms_in_r²SCAN_in_Å_from_the_guest_with_x_along_a_and_y_in_the_plane_of_a_and_b": [["Br", 0.0, 0.0, 0.0], ["Si", 0.01, -2.19, 0.8], ["Si", -1.89, 1.1, 0.8], ["Si", 1.89, 1.1, 0.8], ["Si", 0.0, 0.0, -2.35], ["C", 1.56, -2.69, 0.01], ["C", -3.11, 0.01, 0.01], ["C", -1.55, -2.69, 0.01], ["C", -1.55, 2.7, 0.01], ["C", 3.12, 0.0, 0.01], ["C", 1.56, 2.7, 0.01], ["C", 0.0, -1.8, -2.56], ["C", -1.56, 0.9, -2.56], ["C", 1.56, 0.9, -2.56], ["C", 0.0, -1.8, 2.57], ["C", -1.55, 0.9, 2.57], ["C", 1.56, 0.9, 2.57]]}, "notes": {"on all the methods": ["These values are for this defect alone, spread at random, with no clusters or precipitates. The higher concentrations may be far more than the crystal can dissolve.", "A charged defect comes with free carriers or with other defects that balance its charge, and their own scattering is left out, as is any heat that carriers conduct. For a shallow dopant, the free carriers can scatter more than the dopant does.", "The charge's pull on the ions is included only within the supercell. In 16 tests in r²SCAN, carrying it on to 11 Å by Coulomb's law typically raised the added resistivity by about 10% (from −4 to +21%), so it's probably a little low here, unless other charges screen that pull. The rates at the lowest frequencies typically rose by half, and at most nearly threefold, while some others fell. In 56 more tests it moved the lowest resonance by over 10% in about a tenth, and at most by a factor of two.", "Spin–orbit coupling is left out.", "In r²SCAN, the added resistivity at 1e20 per cm³ changes by 3.5% without the finest mesh of wavevectors, by relaxation times.", "In the small supercell, one k-point leaves a force of up to 0.11 eV/Å in r²SCAN on the structure that was relaxed with several. So the defect feels its periodic images strongly there, and the other methods' differences from r²SCAN are less sure.", "The pure crystal's own force constants and scattering rates were calculated once beforehand, in 392 core-hours, which the runs below leave out.", "VASP prints its BRMIX warning once in a charged cell's first, rough run, since that starts from neutral atoms' density. That one is harmless."]}, "run_times": ["r²SCAN relaxation in VASP, 2 runs (72 to 256 atoms): 371 to 1,025 s each on 32 vCPUs (AMD EPYC).", "r²SCAN relaxation in VASP (72 atoms): 50 s on 16 vCPUs (AMD EPYC).", "r²SCAN force constants in VASP (72 atoms): 1,034 s on 16 vCPUs (Intel Xeon).", "the change in the force constants, and the supercell's stability, 4 runs: 1 to 3 s each on 4 vCPUs (AMD EPYC, Intel Xeon).", "r²SCAN force constants in VASP, 6 runs (256 atoms): 1,442 to 3,694 s each on 32 vCPUs (AMD EPYC, Intel Xeon).", "the T-matrix, and the Boltzmann equation in phono3py, 3 runs: 276 to 363 s each on 16 vCPUs (AMD EPYC, Intel Xeon).", "the scattering's phase shifts, for any resonances, 3 runs: 94 to 99 s each on 16 vCPUs (AMD EPYC).", "HSE06 relaxation in VASP (72 atoms): 298 s on 16 vCPUs (AMD EPYC).", "HSE06 force constants in VASP, 2 runs (72 atoms): 535 to 1,926 s each on 16 vCPUs (AMD EPYC).", "PBEsol relaxation in VASP (72 atoms): 78 s on 16 vCPUs (AMD EPYC).", "PBEsol force constants in VASP (72 atoms): 559 s on 16 vCPUs (AMD EPYC)."]}